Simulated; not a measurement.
{"formula": "PmTb3N4", "space_group": "P2/c", "property": "refractive index and optical absorption", "method": {"name": "r²SCAN by independent particles, moved to HSE06's gap, without excitons, local fields, phonons or spin–orbit coupling", "program": "our DFT code", "known_error": "We have no test with 4f electrons held in the core, and in our tests on 54 other crystals with direct gaps over 1.2 eV, it missed the refractive index measured below the gap by 3% on average."}, "notes": ["The onsets share the error of HSE06's gap. In our tests on six semiconductors with 4f electrons in the core, HSE06's gap was narrower than the measured one, mostly an edge of absorption, by 0.35 eV on average and by up to 0.6.", "The remaining notes are on the crystal's structure and ground state.", "Pm and Tb are calculated as trivalent, with their 4f electrons held in the core, so those moments and levels are left out. Their PAW files are pslibrary's, regenerated with an added f projector that was set by agreement with VASP."], "caution": "Some of these results are doubtful; see the notes after them.", "structure": {"cell": {"a": 6.089, "b": 7.032, "c": 6.088, "beta": 109.48}, "sites": [["Pm", "2e", 0, 0.1262, 0.25], ["Tb", "2e", 0, 0.6237, 0.25], ["Tb", "2f", 0.5, 0.3761, 0.25], ["Tb", "2f", 0.5, 0.8734, 0.25], ["N", "4g", 0.2514, 0.3782, 0.5036], ["N", "4g", 0.2561, 0.1286, 0.9989]], "relaxed_in": "r²SCAN", "starting_structure": "a calculated one from the Alexandria database"}, "values": {"refractive_index_at_long_wavelengths": 3.33, "electronic_permittivity": 11.1, "refractive_index_at_589_nm": 2.82, "refractive_index_at_589_nm_by_polarisation": {"at 29° from a": 2.81, "at 49° from c": 2.82, "along b": 2.83}, "birefringence_at_long_wavelengths": 0.014, "birefringence_at_589_nm": 0.016, "abbe_number": null, "onset_of_direct_absorption_at_1_per_μm_eV": 0.94, "onset_above_band_gap_eV": 0.2, "onset_of_direct_absorption_at_10_per_μm_eV": 1.07, "direct_absorption_at_589_nm_per_μm": 22, "efficiency_of_an_ideal_solar_cell_0.5_μm_thick_by_direct_absorption_percent": 21.7}, "ground_state": {"method": "r²SCAN", "program": "our DFT code", "energy_above_hull_meV_per_atom": 10, "magnetic_order_without_4f_moments": "none"}, "notes_on_the_results": {"notes": ["Every transition is moved up by 0.47 eV, which makes the least direct gap 0.74 eV, as in HSE06. That is also its band gap.", "The transition across r²SCAN's least direct gap, at Γ, is forbidden or nearly so: its Kane energy 2|p|²/m is under 0.01 eV. The first transition at that point whose mean Kane energy is 1 eV or more lies 0.25 eV higher.", "The polarisations' onsets lie close together: their spread, from where one reaches 1 per μm to where all do, is 0.01 eV.", "Up to 8 eV, the mean ε₂, smoothed by 0.1 eV, has a peak of 7.9 at 1.3 eV.", "Light of 589 nm lies above the direct gap, so the index there is the real part of a complex one, which we haven't tested and which can change fast with the wavelength. The mean index doesn't rise from 656 nm to 486, where it is 2.91 and 2.67, so it has no Abbe number.", "Sunlight (AM1.5G) offers 58.4 mA/cm² above the band gap of 0.74 eV, of which a film 500 nm thick on a mirror, with no reflection at its front, absorbs 51.6. With only the radiative loss of a perfect absorber with that gap, a film's efficiency would be 21.7%. That is as uncertain as the absorption near the edge.", "The shift exceeds the gap that it corrects, so the strength of the absorption near the edge is uncertain. The 4f electrons of Pm and Tb are held in the core, so every transition from or to them is missing, and the real crystal can absorb light below these onsets.", "The remaining notes are on the crystal's structure and ground state.", "In r²SCAN, a gap as narrow as this crystal's is often half the real one, or less."]}, "run_times": {"this_property": ["Our DFT code, HSE06 single point with band energies, 2 runs (16 atoms, 72 k-points): 4.5 min (bands at 3 k-points) and 8.8 min (bands at 5 k-points) on 16 vCPUs (Intel Xeon).", "Our DFT code, r²SCAN single point with independent-particle optics (16 atoms, 128 k-points, 64-point k-mesh for the optics, 156 bands, k·p interpolation between the k-points): 3.0 min on 4 vCPUs (Intel Xeon).", "Our DFT code, r²SCAN single point with independent-particle optics (16 atoms, 128 k-points, 1 k-point for the optics, 60 empty bands): 53 s on 4 vCPUs (Intel Xeon).", "Together these used 3.8 vCPU-hours."]}}